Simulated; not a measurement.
{"formula": "LiZnPO4", "space_group": "Pna2_1", "property": "Seebeck coefficient against doping and temperature", "of": {"carriers": "holes"}, "method": {"name": "Boltzmann equation at a constant relaxation time, on r²SCAN's bands with spin–orbit coupling", "program": "The DFT code and BoltzTraP2 26.3.1", "known_error": "In our only tests with gaps over 1 eV in r²SCAN, on three oxides and TiCoSb, whose gaps reach 2.2 eV, it fell short of all 14 measured coefficients, typically by a third. Our checks add no k-points between the lines that a note describes, so a value can occasionally be off by several times what they show, above all where many bands cross near an edge, as in a supercell."}, "notes": ["Each mass is that of one parabolic band with as many holes and the same conductivity or Seebeck coefficient.", "The values without an axis are for grains of all orientations side by side.", "While one sign of carrier conducts, the coefficient depends on how the relaxation time changes with energy, and not on its length. The second set of values has scattering in proportion to the density of states, which in doped crystals missed measurements by more, nearly always falling short, and sometimes had the wrong sign.", "Doping only moves the Fermi level in the static crystal's bands, which is crude at 10²¹ per cm³. Phonon drag and polarons are left out, and whether the crystal can be so doped or so heated isn't calculated.", "The remaining notes are on the crystal's structure and ground state.", "The gap in r²SCAN is typically 20 to 30% too narrow, by our tests."], "caution": "Some of these results are doubtful; see the notes after them.", "values": {"net_doping_per_cm3": [1e+18, 1e+19, 1e+20, 1e+21], "seebeck_coefficient_microvolt_per_K": {"300 K": [734, 535, 338, 154], "600 K": [803, 605, 407, 210], "900 K": [839, 641, 442, 244]}, "seebeck_coefficient_with_scattering_by_density_of_states_microvolt_per_K": {"300 K": [684, 486, 290, 115], "600 K": [771, 572, 375, 182], "900 K": [812, 614, 416, 219]}, "seebeck_coefficient_by_axis_microvolt_per_K": {"a": {"300 K": [717, 518, 321, 131], "600 K": [775, 577, 379, 180], "900 K": [810, 611, 413, 214]}, "b": {"300 K": [811, 613, 416, 230], "600 K": [863, 664, 466, 264], "900 K": [883, 685, 486, 286]}, "c": {"300 K": [738, 540, 343, 158], "600 K": [809, 611, 413, 216], "900 K": [843, 644, 446, 248]}}, "conductivity_over_relaxation_time_1e18_per_ohm_m_s": {"300 K": [0.0063, 0.063, 0.62, 5.5], "600 K": [0.0046, 0.045, 0.45, 4.2], "900 K": [0.0034, 0.034, 0.34, 3.2]}, "conductivity_over_relaxation_time_by_axis_1e18_per_ohm_m_s": {"a": {"300 K": [0.012, 0.12, 1.1, 9.4], "600 K": [0.0069, 0.069, 0.68, 6.0], "900 K": [0.0045, 0.045, 0.45, 4.1]}, "b": {"300 K": [0.0022, 0.022, 0.23, 2.6], "600 K": [0.0029, 0.029, 0.29, 3.0], "900 K": [0.0027, 0.027, 0.27, 2.7]}, "c": {"300 K": [0.0052, 0.052, 0.51, 4.6], "600 K": [0.0039, 0.039, 0.39, 3.7], "900 K": [0.003, 0.03, 0.3, 2.8]}}, "fermi_level_below_the_valence_band_top_eV": {"300 K": [-0.16, -0.1, -0.04, 0.03], "600 K": [-0.38, -0.26, -0.14, -0.01], "900 K": [-0.62, -0.44, -0.26, -0.07]}, "conductivity_mass_in_electron_masses": {"300 K": [4.5, 4.5, 4.5, 5.1], "600 K": [6.2, 6.2, 6.2, 6.7], "900 K": [8.2, 8.3, 8.3, 8.8]}, "seebeck_mass_in_electron_masses": {"300 K": [6.4, 6.4, 6.4, 6.3], "600 K": [5.5, 5.5, 5.5, 5.3], "900 K": [4.8, 4.8, 4.8, 4.7]}, "highest_power_factor_over_relaxation_time_1e10_W_per_m_K2_s": {"300 K": 13, "600 K": 19, "900 K": 19}, "doping_at_that_power_factor_per_cm3": {"300 K": 9e+20, "600 K": 1e+21, "900 K": 1e+21}, "seebeck_coefficient_at_that_power_factor_microvolt_per_K": {"300 K": 165, "600 K": 210, "900 K": 244}, "gap_of_these_bands_eV": 4.93}, "structure": {"cell": {"a": 10.007, "b": 4.96, "c": 6.652}, "sites": [["Li", "4a", 0.1546, 0.1848, 0], ["Zn", "4a", 0.1551, 0.1851, 0.5004], ["P", "4a", 0.0935, 0.6833, 0.7502], ["O", "4a", 0.0559, 0.2433, 0.2519], ["O", "4a", 0.1143, 0.3749, 0.7492], ["O", "4a", 0.1594, 0.7988, 0.5588], ["O", "4a", 0.1603, 0.8003, 0.94]], "relaxed_in": "r²SCAN", "starting_structure": "a calculated one from the Materials Project"}, "ground_state": {"method": "r²SCAN", "program": "dft", "energy_above_hull_meV_per_atom": 0, "magnetic_order": "none"}, "notes_on_the_results": {"notes": ["The bands have a gap of 4.93 eV, against a gap of 4.93 eV without spin–orbit coupling.", "Within 0.3 eV of their top, the valence bands have maxima at Γ (one valley), at the zone-boundary point k = (0, 0.5, 0) (one valley, 0.05 eV lower), at Γ (one valley, 0.09 eV lower), at the zone-boundary point k = (0.5, 0.5, 0.5) (one valley, in one spin–orbit branch, 0.20 eV lower) and further off at other points. Here k is in the reciprocal axes of the conventional cell. Valleys with a barrier of under 15 meV between them count as one. Where the coupling parts the spins, a valley that is named for a point may lie beside it. Where two bands cross, the interpolation can make the crossing look like a valley.", "The sums count the calculated bands' states within 1.2 eV of the band edges, with BoltzTraP2's limit on the Fermi function's argument (fd._FD_XMAX) set to 60. For the second set, our script finds the mean squared velocity at each energy in bins of 0.005 meV, on up to eight randomly shifted k-meshes.", "BoltzTraP2 interpolated the bands from 366 k-points that symmetry leaves distinct, and misses further points near the edges by about 1 meV. The crystal's lattice planes lie up to 10.0 Å apart, so each k-point near a band edge was put on a line of 12 across the zone, at right angles to those planes. As a check, the sums were repeated with lines of half as many, and with a Fourier series that is smoother from one line to the next, each time with other random shifts. That changes the given tables of Seebeck coefficients and conductivities by 1% or less, with a coefficient's size taken as at least 86 μV/K and at most 500.", "The highest power factor is sought among the dopings of 10¹⁷ to 10²¹ per cm³ that give the coefficient the carriers' own sign, and leave the Fermi level within 0.5 eV of the gap. At 600 and 900 K it is still rising at one of those limits."]}, "run_times": {"this_property": ["r²SCAN+SOC single point with band energies, 3 runs (28 atoms, 36 k-points): from 23 s (bands at 25 k-points) to 95 s (bands at 100 k-points) on 16 vCPUs (AMD EPYC), summing to 2.5 min.", "r²SCAN+SOC single point with band energies, 2 runs (28 atoms, 36 k-points): 1.8 min (bands at 125 k-points) and 2.7 min (bands at 124 k-points) on 16 vCPUs (Intel Xeon).", "BoltzTraP2, band interpolation and Boltzmann transport, 3 runs (28 atoms, 32 bands): from 42 s to 50 s (both of those: 366 irreducible k-points) on 4 vCPUs (AMD EPYC), summing to 2.3 min.", "BoltzTraP2, band interpolation and search for valleys (28 atoms, 32 bands, 123 irreducible k-points): 3 s on 4 vCPUs (AMD EPYC).", "Together these used 2.0 vCPU-hours."]}}